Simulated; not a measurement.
{"formula": "CeAuAl3", "space_group": "I4mm", "property": "altermagnetism and spin splitting", "method": {"name": "r²SCAN", "program": "dft", "known_error": "Its classing of a given order agreed with a second analysis for all 137 antiferromagnets in our tests, so it is as sure as the calculated order and structure."}, "notes": ["These values belong to the calculated collinear order, which may well not be the real one, and another order would have others.", "In the calculated order, spins are opposed in all of the Ce–Ce pairs at 4.31 Å and in none at 6.10 Å. The real crystal's pattern can be another.", "The values leave out spin–orbit coupling.", "The remaining notes are on the crystal's structure and ground state.", "r²SCAN leaves the 4f electron of trivalent Ce at the Fermi level, which can make an insulator a metal. A partly filled 4f shell has several states in r²SCAN, and a calculation can end in one that is up to 0.1 eV per atom above the lowest.", "r²SCAN can give a metal moments that are too large, or that the real one lacks, and can choose the wrong order."], "caution": "The crystal's structure or ground state is in some doubt; see the notes after the results.", "structure": {"cell": {"a": 4.314, "c": 10.947}, "sites": [["Ce", "2a", 0, 0, 0], ["Au", "2a", 0, 0, 0.3615], ["Al", "2a", 0, 0, 0.5886], ["Al", "4b", 0, 0.5, 0.2373]], "relaxed_in": "r²SCAN", "starting_structure": "a calculated one from the Materials Project"}, "values": {"is_altermagnet": false, "largest_spin_moment_within_a_sphere_μB": 0.95}, "measured": ["Measured: ordered moment 1.05 μB (tetragonal BaNiSn3-type, for Ce, 0.3 K, neutron powder diffraction).", "Measured: ordered moment 1.05 μB (for Ce, at 0.3 K, by neutron diffraction, on a powder)."], "ground_state": {"method": "r²SCAN", "program": "dft", "energy_above_hull_meV_per_atom": 0, "magnetic_order": "antiferromagnetic", "kind_of_order_is_decided_in_this_method": false}, "notes_on_the_results": {"notes": ["It isn't an altermagnet, since a translation takes one spin's atoms to the other's, which makes the two spins' bands the same at every k-point. None of the orders that were searched is one.", "The remaining notes are on the crystal's structure and ground state.", "The magnetic order is undecided, since the lowest states are too close to rank with confidence.", "Spin–orbit coupling takes the ground state's density of states at the Fermi level from 0.28 to 0.77 per eV per atom. So large a change may come from a sharp peak, and is then unreliable."]}}